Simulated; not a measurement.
{"formula": "SrLaFeSnO6", "space_group": "Pc", "property": "effective masses", "method": {"name": "r²SCAN+U without spin–orbit coupling or phonons, as the bare bands' conductivity masses, averaged over each edge's carriers at 300 K", "program": "The DFT code and BoltzTraP2 26.3.1"}, "notes": ["A carrier's mass is the harmonic mean over directions.", "The distance to the next band is the least at one k-point, among the states within 0.1 eV of the edge.", "The moments are held in their order, which a real crystal may have lost at 300 K. Another order, even of nearly the same energy, can halve or double a heavy mass.", "Values are capped at 50 mₑ. A heavier mass is only rough, and the interpolation's noise can make it far too light.", "These masses can depend strongly on the U, and with the same U two codes differed by a quarter in one of our tests. Real carriers in such a crystal may hop as small polarons, which are left out.", "The remaining notes are on the crystal's structure and ground state.", "In our tests on oxides, the gap in r²SCAN with a U missed measured ones by 0.5 eV on average, and was about as often too wide as too narrow.", "r²SCAN+U can choose the wrong magnetic order, or give one to a crystal that really has none."], "caution": "Some of these results are doubtful; see the notes after them.", "values": {"electron_mass_mₑ": "over 50", "electron_masses_by_direction_mₑ": {"at 14° from the normal to the ab plane": 49, "at 14° from a": "over 50", "along b": "over 50"}, "electron_density_of_states_mass_mₑ": 29, "effective_density_of_conduction_states_at_300_K_per_cm3": 3.9e+21, "distance_to_the_next_conduction_band_of_its_spin_eV": 0.0, "hole_mass_mₑ": 2.8, "hole_masses_by_direction_mₑ": {"at 10° from c": 2.4, "along b": 3.0, "at 10° from the normal to the bc plane": 3.2}, "hole_density_of_states_mass_mₑ": 3.6, "effective_density_of_valence_states_at_300_K_per_cm3": 1.7e+20, "distance_to_the_next_valence_band_of_its_spin_eV": 0.0}, "structure": {"cell": {"a": 5.644, "b": 5.68, "c": 9.771, "beta": 125.16}, "sites": [["Sr", "2a", 0, 0.2231, 0], ["La", "2a", 0.4846, 0.2874, 0.4993], ["Fe", "2a", 0.2445, 0.2481, 0.7504], ["Sn", "2a", 0.7441, 0.2466, 0.2498], ["O", "2a", 0.0064, 0.4708, 0.7877], ["O", "2a", 0.0783, 0.0371, 0.292], ["O", "2a", 0.4264, 0.4731, 0.2117], ["O", "2a", 0.4906, 0.0421, 0.7078], ["O", "2a", 0.5586, 0.2707, 0.9974], ["O", "2a", 0.9128, 0.236, 0.5016]], "relaxed_in": "r²SCAN+U (U = 2.5 eV on Fe)", "starting_structure": "a calculated one from the Materials Project"}, "ground_state": {"method": "r²SCAN+U", "program": "dft", "energy_above_hull_meV_per_atom": 24, "magnetic_order": "antiferromagnetic"}, "notes_on_the_results": {"notes": ["Electrons: 49.0 mₑ at 14° from the normal to the ab plane, 89 at 14° from a and 92 along b, with a harmonic mean of 70. Their density-of-states mass, with all bands and valleys, is 28.7 mₑ. At the edge's own wavevector, the next band of its spin lies 0.02 eV higher. Among the states within 0.1 eV of the edge, that vertical distance falls to zero.", "The magnetic cell is twice as large as the crystal's primitive cell. That folds the bands, so the next band can be the same one, brought from another wavevector."], "on_the_method": {"known_error": "We have no test on magnets or on bands as narrow as its electrons', whose masses depend strongly on the functional and the U, and whose real carriers often hop as small polarons."}}, "run_times": {"this_property": ["r²SCAN+U single point with band energies, 8 runs (40 atoms, 96 k-points, spin-polarised): from 66 s (bands at 2 k-points) to 8.1 min (bands at 258 k-points) on 16 vCPUs (AMD EPYC), summing to 34 min.", "BoltzTraP2, band interpolation and Boltzmann transport (40 atoms, 20 bands, 371 irreducible k-points): 7 s on 4 vCPUs (AMD EPYC).", "Together these used 9.2 vCPU-hours."]}}